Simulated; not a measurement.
{"formula": "CaGeO3", "space_group": "Pnma", "property": "vacancy", "of": {"defect": "Ge vacancy", "charge": 0}, "method": {"name": "r²SCAN supercell, relaxed in a fixed cell", "program": "dft", "known_error": "In 25 pure metals the vacancy's energy was 0.3 eV from the measured one on average and up to 1.1 eV off, and five vacancies other than O's in compounds with a gap were 0.2 to 1.1 eV too low; no alloy or metallic compound was checked, and of magnetic compounds only two oxides, whose O vacancies were 0.3 and 0.9 eV too high."}, "notes": ["Those differ slightly, which adds to the error of any difference between the runs, and can by itself fail a check.", "It is in a supercell of 80 atoms that repeats every 10.5 Å.", "In the compound the chemical potential of Ge is at most its element's, and wherever it is lower, the vacancy costs less by as much.", "Only the neutral defect was calculated, though in a crystal with a gap a charged one may cost less.", "The remaining notes are on the crystal's structure and ground state.", "A real form can lie above another if it is made at high pressure or temperature. DFT can also misrank two forms, as r²SCAN puts rutile above anatase, and hcp Co above bcc.", "The gap in r²SCAN is typically 20 to 30% too narrow, by our tests."], "caution": "Some of these results are doubtful; see the notes after them.", "values": {"formation_energy_with_its_atom_put_in_its_element_eV": 9.72, "element_as": "Ge (space group Fd-3m)", "change_of_net_moment_muB": 0.0}, "structure": {"cell": {"a": 5.285, "b": 7.449, "c": 5.261}, "sites": [["Ca", "4c", 0.035, 0.25, 0.493], ["Ge", "4a", 0, 0, 0], ["O", "4c", 0.4882, 0.25, 0.5676], ["O", "8d", 0.2145, 0.5351, 0.7136]], "relaxed_in": "r²SCAN", "starting_structure": "a calculated one from the Materials Project"}, "ground_state": {"method": "r²SCAN", "program": "dft", "energy_above_hull_meV_per_atom": 65, "magnetic_order": "none"}, "notes_on_the_results": {"notes": ["With no atom moved, it would take 13.28 eV in a run without spin, and perhaps far less with spin.", "Relaxing moves the nearest atoms: 6 O by between 0.75 Å inwards and 0.20 Å outwards. That counts only the distance from the site, and the whole move is up to 1.56 Å. The distances that shorten by 0.4 Å or more, to under 3.6 Å, are 1 Ca–Ca from 3.78 to 3.37 Å, 1 Ca–O from 2.92 to 2.47 Å, 2 O–O from 2.69 to 1.45 Å, 1 Ca–O from 4.35 to 2.91 Å, 1 Ca–O from 4.51 to 3.37 Å, 1 Ca–O from 4.65 to 3.47 Å and 5 more, which may include new bonds.", "The crystal's gap in r²SCAN is 2.88 eV, and the vacancy leaves 4.0 electrons in it, about 0.3 eV above the valence band. Further filled levels lie up to about 0.2 eV above the valence band.", "A learned potential (PET-OMat) gave DFT its first guess. It also pushed the atoms around this vacancy to look for other minima, and the lowest that it reached in that way led DFT to the form that counts. Such a search can miss a still lower one. Six further starting structures for DFT had a new bond or two between the vacancy's anions. Those gave no clearly lower form. Also relaxed: the same site from a starting structure with bonded anions, 0.05 eV higher (its largest move is O's 1.05 Å and its shortest new contact is O–O at 1.26 Å); the same site from a starting structure with bonded anions, 0.13 eV higher (its largest move is O's 1.43 Å, its shortest new contact is O–O at 1.42 Å and its highest filled level lies about 0.5 eV above the valence band); the same site from a starting structure with bonded anions, 1.09 eV higher (its largest move is O's 1.13 Å, its shortest new contact is O–O at 1.47 Å and its highest filled level lies about 1.0 eV above the valence band); the same site from its first guess, 1.15 eV higher.", "The remaining notes are on the crystal's structure and ground state.", "The crystal lies 65 meV per atom above another structure of this formula, one from the Materials Project in space group I4_1/a."]}, "run_times": {"this_property": ["The learned potential PET-OMat, relaxations of a supercell with a vacancy (79 atoms, 1 defect position): 55 s on 16 vCPUs (Intel Xeon).", "r²SCAN relaxation in a fixed cell, 11 runs (8 k-points): from 23 s (79 atoms, 6 steps) to 1.9 min (79 atoms, 18 steps) on 16 vCPUs (AMD EPYC), summing to 13 min.", "r²SCAN single point, 22 runs (79 atoms): from 17 s (8 k-points) to 2.3 min (3×3×3 k-mesh, spin-polarised) on 16 vCPUs, summing to 18 min.", "r²SCAN single point, 2 runs (20 atoms): 6 s (32 k-points) and 15 s (108 k-points) on 4 vCPUs (Intel Xeon 6975P-C).", "r²SCAN single point, 2 runs (79 atoms, 8 k-points, spin-polarised): 2.1 to 2.6 min each on 16 vCPUs (AMD EPYC).", "Together these used 9.8 vCPU-hours.", "Its runs, timed or not, include those on the perfect crystal, but not any shared ones behind its element's energy."]}}